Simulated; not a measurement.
{"formula": "MgCdSn2As4", "space_group": "I-4", "property": "point defect", "of": {"defect": "Cd on Mg's site"}, "method": {"name": "r²SCAN+rVV10 supercell at one k-point, searched from several starting structures in PBEsol, corrected for its size, and set against HSE06's band edges", "program": "VASP 6.6.1, with our DFT code for the band edges and the permittivity, and pydefect 0.10.1 for the correction", "known_error": "This sort of defect wasn't checked systematically, but donors' levels deeper than 0.1 eV were 0.4 eV from measured ones on average, and anion vacancies' 0.6 eV; formation energies were 0.5 eV off for Schottky and Frenkel pairs, nearly all in halides, and a like calculation of neutral oxygen vacancies was 0.8 eV off."}, "notes": ["Charges from +2 to −2 were calculated, in a supercell of 48 atoms whose images lie 11.3 Å apart. There, at one mean-value k-point, away from Γ, VASP relaxed 15 defect structures with PBEsol, and then, with r²SCAN+rVV10, the best at each charge that the defect held. A relaxation stops, often at its first step in the second functional, once it is predicted to gain under 4 meV more in the first or 8 meV in the second, and that gain is counted. One that runs out of steps may have up to 50 meV left. The size correction (after Kumagai and Oba) uses a static permittivity of 13.8 to 14.3 by axis.", "An electron that might trap itself beside it wasn't sought. Only the nearest neighbours are listed, so longer bonds may be left out."], "caution": "The crystal's structure or ground state is in some doubt; see the notes after the results.", "structure": {"cell": {"a": 6.094, "c": 11.909}, "sites": [["Mg", "2a", 0, 0, 0], ["Cd", "2c", 0, 0.5, 0.25], ["Sn", "2b", 0, 0, 0.5], ["Sn", "2d", 0, 0.5, 0.75], ["As", "8g", 0.2469, 0.2521, 0.8765]], "relaxed_in": "r²SCAN+rVV10", "starting_structure": "a calculated one from the Open Quantum Materials Database"}, "values": {"host_band_gap_eV": 0.84, "stable_charges": [0], "transition_levels": [], "formation_energy_with_fermi_level_at_valence_band_top_eV": {"0": 0.03}, "formation_energy_with_fermi_level_in_mid_gap_eV": 0.03, "growth_for_these_energies": {"favours_the_defect": "most", "chemical_potentials_from_elements_at_0_K_eV": {"Cd": -0.26, "Mg": -1.15}, "in_equilibrium_with": ["solid CdSnAs₂ from the Materials Project", "solid MgSnAs₂ from the Materials Project"]}}, "ground_state": {"method": "r²SCAN+rVV10", "program": "our DFT code", "energy_above_hull_meV_per_atom": 0, "magnetic_order": "none"}, "notes_on_the_results": {"notes": ["Aligned by the mean electrostatic potential, HSE06's valence-band top lies 0.16 eV below r²SCAN+rVV10's, and its conduction-band bottom 0.15 eV above r²SCAN+rVV10's, whose gap is 0.53 eV with the supercell's settings. These values leave out spin–orbit coupling, which narrows the ground state's gap by 0.08 eV. Unless it is said below, a deep level stays put while those edges move, so its depth changes by that edge's shift.", "The defect is neutral at every Fermi level, with no level in the gap.", "At a charge of 0, it has 4 As at 2.62 Å, where Mg had 4 As at 2.61 Å.", "The remaining notes are on the crystal's structure and ground state.", "At its size, the gap in r²SCAN+rVV10 is typically 20 to 40% too narrow, by our tests, and can be under half the real one."]}, "run_times": {"this_property": ["Our DFT code, r²SCAN single point, 2 runs (8 atoms): 11 s (4×4×4 k-mesh) and 19 s (200 k-points) on 4 vCPUs (AMD EPYC).", "Our DFT code, r²SCAN single point with band energies, 3 runs (8 atoms, 5×5×5 k-mesh): from 12 s (bands at 3 k-points) to 30 s (bands at 97 k-points) on 4 vCPUs (AMD EPYC), summing to 56 s.", "Our DFT code, HSE06 single point (8 atoms, 75 k-points): 43 s on 16 vCPUs (AMD EPYC).", "Our DFT code, r²SCAN DFPT Γ-point phonons, permittivity and Born charges with their ground state (8 atoms, 200 k-points, further k-points of its own for the field's response): 2.8 min on 16 vCPUs (AMD EPYC).", "pydefect, finite-size charge corrections, 12 runs: 2 to 3 s each on 4 vCPUs, summing to 29 s.", "Its runs, timed or not, include those on the perfect crystal, and any on an element, but not those behind its hull of competing phases."]}}